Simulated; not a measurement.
{"formula": "Ta3FeRu2", "space_group": "Cmmm", "property": "optical response and colour of a metal", "method": {"name": "r²SCAN", "program": "dft", "known_error": "In our tests on 21 metals, its reflectance near 633 nm missed the measured one by 4 percentage points in the median, but by 19 to 28 in copper, TiN and AuAl₂, and in an earlier test by 38 in VN."}, "notes": ["The spectrum is that of independent particles, without local fields or spin–orbit coupling. The free electrons' damping isn't calculated, but taken as 0.1 eV. The transitions between bands are smeared by 0.1 eV, and their lifetimes, which would smooth peaks and dips, are left out.", "A reflectance is a flat surface's at normal incidence, and the colour is that of its mirror reflection in daylight. They and ε are means over polarisations. The film is free-standing and has that mean ε, and the sunlight is AM1.5G. The sphere is far smaller than the wavelength, and a value for a range is a mean over photon energy.", "These are the figures of the magnetic order that is given, and can change much with that order. The plasma energy and colour can be far off if the moments are false.", "The lowest plasmon is taken as the first energy at which ε₁ rises through zero with an ε₂ under 2, or under 5 if that zero is sharp. The strongest peak of energy loss can lie far higher. Over 8 eV ε₁ often grazes zero, so the plasmon can be many eV wide, and another zero could have counted. Its energy hasn't been tested against measurement.", "The remaining notes are on the crystal's structure and ground state.", "r²SCAN puts the magnetic metals Cr, Fe and Co too low in energy beside many of their compounds, so one that has been made can seem unstable, most of all where that element is among its competing phases.", "r²SCAN can give a metal moments that are too large, or that the real one lacks, and can choose the wrong order."], "caution": "The crystal's structure or ground state is in some doubt; see the notes after the results.", "structure": {"cell": {"a": 4.45, "b": 13.373, "c": 3.097}, "sites": [["Ta", "2a", 0, 0, 0], ["Ta", "4i", 0, 0.3394, 0], ["Fe", "2c", 0.5, 0, 0.5], ["Ru", "4j", 0, 0.1694, 0.5]], "relaxed_in": "r²SCAN", "starting_structure": "a calculated one, made by putting other elements into a structure from the Materials Project or the Crystallography Open Database and relaxing it with the learned potential PET-OMat"}, "values": {"unscreened_plasma_energy_of_free_electrons_eV": 4.29, "least_unscreened_plasma_energy_over_polarisations_eV": 3.31, "polarisation_of_plasmon_and_onset": "along c", "lowest_plasmon_eV": 16.54, "interband_onset_eV": null, "reflectance_percent": {"450 nm": 53, "550 nm": 51, "633 nm": 52, "650 nm": 52}, "permittivity_at_633_nm": {"ε1": 6.0, "ε2": 22}, "interband_ε2": {"0.5 eV": 61, "0.75 eV": 44, "1 eV": 37, "1.25 eV": 34, "1.5 eV": 30, "2 eV": 22, "3 eV": 22, "5 eV": 15}, "colour_CIELAB": {"L*": 77, "a*": 0, "b*": -1, "C*": 1}, "sunlight_absorbed_by_an_opaque_piece_percent": 42, "daylight_through_a_10_nm_film_percent": 19, "width_of_hyperbolic_range_eV": 0.0, "absorption_of_a_small_sphere_in_water_um2_per_um3": {"400 to 700 nm": 9.7, "700 to 1350 nm": 4.4}, "mean_interband_ε2_from_800_to_2500_nm": 39}, "ground_state": {"method": "r²SCAN", "program": "dft", "energy_above_hull_meV_per_atom": 20, "magnetic_order": "ferromagnetic", "kind_of_order_is_decided_in_this_method": false}, "notes_on_the_results": {"notes": ["The free electrons' plasma energy is 4.29 eV (4.6 along a, 3.3 along b and 4.8 along c). The plasmon is given for light polarised along c, where the crystal conducts best. That polarisation's ε₁ first rises through zero at 1.11 eV, but with an ε₂ of 32 that is too damped to count as a plasmon. The lowest zero that is sharp, or has little loss, is the plasmon at 16.54 eV.", "For light polarised along c, the ε₂ of the transitions between bands is already over 1 at 0.3 eV, the lowest energy that is looked at, so no onset is given. A clear window, in which it stays under 1 just above the plasmon, is looked for only where the plasmon lies under 5 eV.", "The absorption of a small sphere of it in water has no strong, clear peak between 0.5 and 5 eV, but rises to 36 μm² per μm³ by 5 eV. The sphere's plasmon needs ε₁ near −3.5 and a small ε₂.", "From 0.71 eV to 1.10 eV, ε₁ is negative for one polarisation and positive for another, and that is the widest of several such stretches. But to count as hyperbolic it has to be larger in size than ε₂ in both, and no such range is 0.05 eV wide. Within that stretch it comes nearest at 0.93 eV, where ε is −1.5 + 43i along a, 8.6 + 42i along b and −7.6 + 37i along c.", "The remaining notes are on the crystal's structure and ground state.", "The magnetic order is undecided, since the lowest states are too close to rank with confidence."]}, "run_times": {"this_property": ["r²SCAN single point with independent-particle optics (6 atoms, 1,080 k-points, 540-point k-mesh for the optics, 106 bands, k·p interpolation between the k-points, spin-polarised): 46 s on 16 vCPUs (AMD EPYC)."]}}